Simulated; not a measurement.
{"formula": "Sc2CoCuC", "space_group": "P4/mmm", "property": "electric field gradients and quadrupole couplings", "method": {"name": "r²SCAN", "program": "dft", "known_error": "In our tests on 74 crystals, none a known magnet or with a U, 83 quadrupole couplings lay typically 10% from the measured ones, but small ones can be far off, and in four salts with nearly degenerate d orbitals Fe's Mössbauer splittings were mostly 1.6 to 3 times too large."}, "notes": ["The gradients are for atoms at rest. Vzz is the tensor's principal value of largest size. A coupling is the size of eQVzz/h, for the isotope's tabulated quadrupole moment Q (Stone, IAEA, INDC(NDS)-0833, 2021).", "The gradients are those of the magnetic state, whose order, uneven filling of the orbitals or slight distortion can give a site a gradient or an asymmetry that the structure's symmetry forbids. Where it makes a site's atoms differ, the largest is given. An NQR line leaves out the hyperfine field of that order, which would split it.", "The remaining notes are on the crystal's structure and ground state.", "r²SCAN puts the magnetic metals Cr, Fe and Co too low in energy beside many of their compounds, so one that has been made can seem unstable, most of all where that element is among its competing phases."], "caution": "Some of these results are doubtful; see the notes after them.", "structure": {"cell": {"a": 4.539, "c": 3.552}, "sites": [["Sc", "2e", 0, 0.5, 0.5], ["Co", "1a", 0, 0, 0], ["Cu", "1c", 0.5, 0.5, 0], ["C", "1b", 0, 0, 0.5]], "relaxed_in": "r²SCAN", "starting_structure": "a calculated one from the Open Quantum Materials Database"}, "values": {"sites": {"Sc": {"Vzz_1e21_V_per_m2": -7.61, "asymmetry": 0.27, "isotope": "45Sc", "quadrupole_coupling_size_MHz": 40.5, "highest_NQR_line_MHz": 8.6}, "Co": {"Vzz_1e21_V_per_m2": -8.55, "asymmetry": 0.0, "isotope": "59Co", "quadrupole_coupling_size_MHz": 86.9, "highest_NQR_line_MHz": 18.6}, "Cu": {"Vzz_1e21_V_per_m2": -0.22, "asymmetry": 0.0, "Vzz_axis": "along c", "isotope": "63Cu", "quadrupole_coupling_size_MHz": 1.15, "highest_NQR_line_MHz": 0.575}, "C": {"Vzz_1e21_V_per_m2": -2.36, "asymmetry": 0.0}}}, "ground_state": {"method": "r²SCAN", "program": "dft", "energy_above_hull_meV_per_atom": 55, "magnetic_order": "antiferromagnetic"}, "notes_on_the_results": {"notes": ["At Cu, a coarser mesh of k-points changes the gradient by 11%.", "By Löwdin's projections, Cu's d orbitals hold 9.73 electrons, and dxy + dx²−y² − (dxz + dyz)/2 − dz² is +0.03, with z along the axis of Vzz. These counts move charge from anions to cations, so they compare only between sites with like neighbours, and to about 0.03 electron. A positive imbalance makes Vzz more positive, but uneven p orbitals, which aren't counted, often outweigh it.", "At Sc, Co and C, a coarser mesh of k-points may change the gradient by up to a quarter, or by 0.04 × 10²¹ V/m² where it is small.", "The remaining notes are on the crystal's structure and ground state.", "DFT often gives a metal weak moments that the real one lacks, so this one's may not be real."]}, "run_times": {"this_property": ["r²SCAN single point with electric field gradients, 2 runs (10 atoms, spin-polarised): 27 s (1,200 k-points) and 42 s (2,592 k-points) on 16 vCPUs (AMD EPYC).", "r²SCAN single point (10 atoms, 648 k-points, spin-polarised): 28 s on 16 vCPUs (AMD EPYC).", "Together these used 26 vCPU-minutes."]}}